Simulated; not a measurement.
{"formula": "CsCuH2", "space_group": "R-3m", "property": "orbital make-up of the electronic states", "method": {"name": "r²SCAN, with Löwdin's projections of the states", "program": "our DFT code", "known_error": "In our tests on 61 crystals, our DFT code and VASP agreed within 0.05 eV on a centre and 1 point on a share nine times in ten, but another choice of orbitals often changes a share by 10 to 60% of itself, and typically moves a centre by 0.1 eV, or by 0.3 for an early metal's d and 0.7 for a metal's p."}, "notes": ["Our DFT code projects the states on free atoms' orbitals, made orthogonal by Löwdin's method, and our own script averages over energy, so counts and shares are approximate.", "A shell's centre is the mean energy of the middle 80% of its filled states, over all its element's atoms, and its marks are the means around their 10% and 90% points. Its count includes its share of the bonds, so a formally empty shell has one too.", "Energies are from the valence-band top, and states are counted down to −12 eV, or −17 for Cs 5p. A shell may have gaps between its marks, so its centre is a mean and needn't be a level. Weight in a distant band can pull a mark far out, and the centre too.", "The shares of the highest filled and the lowest empty state are means over any states that are degenerate with them. Those within 0.3 eV can differ, since a flatter band nearby can outweigh that state.", "The empty d shell of Cs isn't projected on, so the other atoms' shares take in part of that weight.", "These states are calculated without spin–orbit coupling, which would split Cs 5p."], "caution": "Some of these results are doubtful; see the notes after them.", "structure": {"cell": {"a": 9.325, "c": 17.512}, "sites": [["Cs", "18h", 0.1398, 0.8602, 0.1034], ["Cu", "18h", 0.0948, 0.9052, 0.3049], ["H", "18h", 0.1072, 0.8928, 0.7194], ["H", "18h", 0.1397, 0.8603, 0.3971]], "relaxed_in": "r²SCAN", "starting_structure": "a calculated one from the Alexandria database"}, "values": {"filled_shells": {"Cs 5p": {"electrons_per_atom": 6.0, "centre_eV": -10.16, "lower_mark_eV": -10.8, "upper_mark_eV": -9.5}, "Cu 3d": {"electrons_per_atom": 9.8, "centre_eV": -2.02, "lower_mark_eV": -3.9, "upper_mark_eV": -0.9}, "H 1s": {"electrons_per_atom": 1.5, "centre_eV": -4.04, "lower_mark_eV": -6.7, "upper_mark_eV": -0.5}}, "shares_within_0.3_eV_of_the_valence_band_top_percent": {"Cu 3d": 50, "H 1s": 39, "the rest": 12}, "shares_within_0.3_eV_of_the_conduction_band_bottom_percent": {"H 1s": 3, "Cu 3d": 1, "the rest": 96}, "shares_of_the_highest_filled_state_percent": {"Cu 3d": 49, "H 1s": 42, "the rest": 8}, "shares_of_the_lowest_empty_state_percent": {"H 1s": 3, "Cu 3d": 1, "the rest": 96}}, "ground_state": {"method": "r²SCAN", "program": "our DFT code", "energy_above_hull_meV_per_atom": 81, "magnetic_order": "none"}, "notes_on_the_results": {"notes": ["The highest energy at which Cs 5p holds most of the states is −9.50 eV, and the next band begins 2.10 eV above that.", "The rest of the states lies in shells that aren't named, such as most elements' outer s, or in no orbital, as between the atoms. At the conduction-band bottom it is so large that the named shells are a poor description. Most metals' empty p shells aren't projected on, so their neighbours' counts and shares take in part of that weight.", "The remaining notes are on the crystal's structure and ground state.", "The crystal lies 81 meV per atom above another structure of this formula, one from our own calculations in space group C2/c.", "In r²SCAN, a gap as narrow as this crystal's is often half the real one, or less."]}, "run_times": {"this_property": ["Our DFT code, r²SCAN single point with density of states (24 atoms, 4×4×4 k-mesh, 8×8×8 k-mesh for the density of states): 30 s on 16 vCPUs (Intel Xeon)."]}}